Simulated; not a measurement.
{"formula": "CsAu(N3)4", "space_group": "C2/c", "property": "electric field gradients and quadrupole couplings", "method": {"name": "r²SCAN", "program": "dft", "known_error": "These runs use's own PAW data, which differ from the ground state's."}, "notes": ["The gradients are for atoms at rest. Vzz is the tensor's principal value of largest size. A coupling is the size of eQVzz/h, for the isotope's tabulated quadrupole moment Q (Stone, IAEA, INDC(NDS)-0833, 2021). A site's number counts its element's sites in the structure's order.", "Spin–orbit coupling is left out, which can move the gradients at and beside Au. In our tests it moved some heavy elements' by next to nothing, and Bi's in Bi₂Se₃ by over half.", "The remaining notes are on the crystal's structure and ground state.", "r²SCAN makes azides too stable beside N₂. So an azide can seem stable though the real one would release energy by giving off N₂.", "The gap in r²SCAN is typically 20 to 30% too narrow, by our tests."], "caution": "Some of these results are doubtful; see the notes after them.", "values": {"sites": {"Cs": {"Vzz_1e21_V_per_m2": 4.35, "asymmetry": 0.28, "isotope": "133Cs", "quadrupole_coupling_size_MHz": 0.361, "highest_NQR_line_MHz": 0.077}, "Au": {"Vzz_1e21_V_per_m2": 16.6, "asymmetry": 0.12, "Vzz_axis": "at 88° to its shortest bond (to N)", "isotope": "197Au", "quadrupole_coupling_size_MHz": 220, "highest_NQR_line_MHz": 110}, "N1": {"Vzz_1e21_V_per_m2": 3.76, "asymmetry": 0.91, "isotope": "14N", "quadrupole_coupling_size_MHz": 1.86, "highest_NQR_line_MHz": 1.82}, "N2": {"Vzz_1e21_V_per_m2": -1.42, "asymmetry": 0.49, "isotope": "14N", "quadrupole_coupling_size_MHz": 0.703, "highest_NQR_line_MHz": 0.614}, "N3": {"Vzz_1e21_V_per_m2": 6.62, "asymmetry": 0.71, "isotope": "14N", "quadrupole_coupling_size_MHz": 3.27, "highest_NQR_line_MHz": 3.03}, "N4": {"Vzz_1e21_V_per_m2": 6.68, "asymmetry": 0.78, "isotope": "14N", "quadrupole_coupling_size_MHz": 3.3, "highest_NQR_line_MHz": 3.12}, "N5": {"Vzz_1e21_V_per_m2": 3.73, "asymmetry": 0.87, "isotope": "14N", "quadrupole_coupling_size_MHz": 1.84, "highest_NQR_line_MHz": 1.78}, "N6": {"Vzz_1e21_V_per_m2": -1.46, "asymmetry": 0.36, "isotope": "14N", "quadrupole_coupling_size_MHz": 0.723, "highest_NQR_line_MHz": 0.608}}}, "structure": {"cell": {"a": 10.355, "b": 11.045, "c": 8.45, "beta": 92.92}, "sites": [["Cs", "4e", 0, 0.0808, 0.25], ["Au", "4e", 0, 0.4895, 0.25], ["N", "8f", 0.0924, 0.1884, 0.6035], ["N", "8f", 0.1055, 0.2881, 0.6384], ["N", "8f", 0.1147, 0.3505, 0.175], ["N", "8f", 0.1328, 0.3917, 0.6714], ["N", "8f", 0.202, 0.1024, 0.9661], ["N", "8f", 0.2079, 0.3781, 0.1028]], "relaxed_in": "r²SCAN", "starting_structure": "a calculated one from the Materials Project"}, "ground_state": {"method": "r²SCAN", "program": "dft", "energy_above_hull_meV_per_atom": 561, "magnetic_order": "none"}, "notes_on_the_results": {"notes": ["By Löwdin's projections in the DFT code, Au's d orbitals hold 9.12 electrons, and dxy + dx²−y² − (dxz + dyz)/2 − dz² is −0.60, with z along the axis of Vzz. These counts move charge from anions to cations, so they compare only between sites with like neighbours, and to about 0.03 electron. A positive imbalance makes Vzz more positive, but uneven p orbitals, which aren't counted, often outweigh it.", "The gradient at Au is less sure than the known error says. Those of linear gold(I) were 11 to 38% too small, and those of square-planar gold(III) up to 1.9 mm/s off, most of all where the measured one is near zero.", "Where the asymmetry is near 1, Vzz's sign and axis say little."]}, "run_times": {"this_property": ["r²SCAN single point with electric field gradients (28 atoms, 96 k-points): 74 s on 4 vCPUs (Intel Xeon).", "r²SCAN single point (28 atoms, 96 k-points): 20 s on 16 vCPUs (AMD EPYC).", "Together these used 10 vCPU-minutes."]}}